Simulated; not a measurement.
{"formula": "SrUMoO6", "space_group": "C2/c", "property": "effective masses", "method": {"name": "r²SCAN+U without spin–orbit coupling or phonons, as the bare bands' conductivity masses, averaged over each edge's carriers at 300 K", "program": "The DFT code and BoltzTraP2 26.3.1"}, "notes": ["A carrier's mass is the harmonic mean over directions.", "The distance to the next band is the least at one k-point, among the states within 0.1 eV of the edge.", "The moments are held in their order, which a real crystal may have lost at 300 K. Another order, even of nearly the same energy, can halve or double a heavy mass.", "Values are capped at 50 mₑ. A heavier mass is only rough, and the interpolation's noise can make it far too light.", "These masses can depend strongly on the U, and with the same U two codes differed by a quarter in one of our tests. Real carriers in such a crystal may hop as small polarons, which are left out.", "In reality an actinide's 5f bands are much changed by spin–orbit coupling and by correlation, which are left out, so the figures for any edge that is made of them are only a rough guide.", "The remaining notes are on the crystal's structure and ground state.", "The gap in r²SCAN+U may be too narrow, but a U on Mo or W can also open a gap in a crystal that is really a metal.", "r²SCAN+U can choose the wrong magnetic order, or give one to a crystal that really has none.", "With a U, an order of the d orbitals can distort a crystal far more than it really does."], "caution": "Some of these results are doubtful; see the notes after them.", "structure": {"cell": {"a": 5.644, "b": 9.43, "c": 10.447, "beta": 91.16}, "sites": [["Sr", "4a", 0, 0, 0], ["U", "4e", 0, 0.3334, 0.25], ["Mo", "4e", 0, 0.6766, 0.25], ["O", "8f", 0.1343, 0.4972, 0.8512], ["O", "8f", 0.1766, 0.1891, 0.8575], ["O", "8f", 0.1846, 0.1836, 0.353]], "relaxed_in": "r²SCAN+U (U = 1 eV on uranium and 2.7 eV on Mo)", "starting_structure": "a calculated one from the Alexandria database"}, "values": {"electron_mass_mₑ": "over 50", "electron_masses_by_direction_mₑ": {"at 5° from the normal to the bc plane": "over 50", "at 5° from c": "over 50", "along b": "over 50"}, "electron_density_of_states_mass_mₑ": 33, "effective_density_of_conduction_states_at_300_K_per_cm3": 4.8e+21, "distance_to_the_next_conduction_band_of_its_spin_eV": 0.0, "hole_mass_mₑ": 5.6, "hole_masses_by_direction_mₑ": {"normal to the bc plane": 2.5, "along c": 9.1, "along b": 49}, "hole_density_of_states_mass_mₑ": 5.5, "effective_density_of_valence_states_at_300_K_per_cm3": 3.2e+20, "distance_to_the_next_valence_band_of_its_spin_eV": 0.0}, "ground_state": {"method": "r²SCAN+U", "program": "dft", "energy_above_hull_meV_per_atom": 133, "magnetic_order": "antiferromagnetic", "kind_of_order_is_decided_in_this_method": false}, "notes_on_the_results": {"notes": ["Electrons: 210 mₑ at 5° from the normal to the bc plane, 630 at 5° from c and 1100 along b, with a harmonic mean of 410. Their density-of-states mass, with all bands and valleys, is 33.4 mₑ. Two bands of one spin meet at the edge, to within 5 meV.", "The magnetic cell is twice as large as the crystal's primitive cell. That folds the bands, so the next band can be the same one, brought from another wavevector.", "The remaining notes are on the crystal's structure and ground state.", "The crystal's relaxation began in space group P-31c with 18 atoms in the primitive cell, and didn't keep that symmetry.", "The magnetic order is undecided, since the lowest states are too close to rank with confidence.", "The gap depends on the order: in r²SCAN+U and on the same k-points, another state, with a net moment of 2.0 μB per formula unit, has a gap that is 0.31 eV narrower.", "The ground state's band edges weren't searched for again with spin–orbit coupling, so its gap with that may be too wide."], "on_the_method": {"known_error": "We have no test on magnets or on bands as narrow as its electrons' and holes', whose masses depend strongly on the functional and the U, and whose real carriers often hop as small polarons."}}, "run_times": {"this_property": ["r²SCAN+U single point with band energies, 5 runs (36 atoms, 72 k-points, spin-polarised): from 2.5 min (bands at 36 k-points) to 11 min (bands at 128 k-points) on 16 vCPUs, summing to 30 min.", "BoltzTraP2, band interpolation and Boltzmann transport (36 atoms, 22 bands, 136 irreducible k-points): 5 s on 4 vCPUs (Intel Xeon).", "Together these used 8.0 vCPU-hours."]}}